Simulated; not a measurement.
{"formula": "Tm2Au2In", "space_group": "P4/mbm", "property": "surface energy and work function", "of": {"face": "(1 0 0)", "terminations": ["In, with Au at 1.02 Å beneath it as cut", "Au, with Tm at 0.30 Å beneath it as cut"]}, "method": {"name": "r²SCAN on a slab", "program": "our DFT code", "known_error": "In our r²SCAN tests, work functions were 0.2 eV too low on average and up to 0.7 (37 faces of 16 crystals), and five elements' mean surface energies within 21% of measurement; compounds' are untested."}, "notes": ["The surface stress is rough: in our test on one face of a metal, it went from 0.8 to 1.9 N/m with the mesh and the thickness.", "The cut breaks 14.0 Tm–Au (2.97 Å), 14.0 Tm–In (3.44 Å), 7.0 Au–In (3.08 Å) and 3.5 Au–Au (2.87 Å) bonds per nm², for the two new faces together.", "The slab's two sides differ, so its energy and stress are their means, and any pair of numbers is in the order of the terminations.", "The slab is bare and stoichiometric. A learned potential (PET-OMat) chose its cut and starting positions, from which r²SCAN relaxed it, with its middle held. A reconstruction may have been missed, and no other thickness was tried.", "The values leave out spin–orbit coupling.", "The remaining notes are on the crystal's structure and ground state.", "Tm is calculated as trivalent, with its 4f electrons held in the core, so their moment and levels are left out. Its PAW file is pslibrary's, regenerated with an added f projector that was set by agreement with VASP.", "The ground state's values with spin–orbit coupling are our DFT code's without it, plus the changes that VASP finds in r²SCAN, since our DFT code can't add it with our PAW files that hold 4f electrons in the core."], "structure": {"cell": {"a": 7.839, "c": 3.638}, "sites": [["Tm", "4g", 0.1678, 0.6678, 0], ["Au", "4h", 0.3704, 0.8704, 0.5], ["In", "2b", 0, 0, 0.5]], "relaxed_in": "r²SCAN", "starting_structure": "a calculated one from the Materials Project", "slab": {"atoms": 20, "thickness_A": 15.7, "surface_cell": {"a": 3.64, "b": 7.84, "gamma": 90.0}}}, "values": {"mean_surface_energy_J_per_m2": 1.27, "work_function_eV": [4.33, 4.0], "mean_tensile_surface_stress_averaged_over_directions_N_per_m": 1.8, "outer_atoms_move_out_from_slab_middle_A": [{"In": -0.18}, {"Au": 0.21}]}, "ground_state": {"method": "r²SCAN", "program": "our DFT code", "energy_above_hull_meV_per_atom": 0, "magnetic_order_without_4f_moments": "none"}, "notes_on_the_results": {"notes": ["Another cut of this face gives 1.27 J/m²."]}, "run_times": {"this_property": ["The learned potential PET-OMat, first guess at the structure, which DFT may not use (10 atoms): 13 s on 4 vCPUs (AMD EPYC).", "The learned potential PET-OMat, screening and relaxations of candidate slabs, 3 runs (at most 112 atoms): from 36 s (1 face) to 2.6 min (10 faces) on 16 vCPUs, summing to 4.8 min.", "Our DFT code, r²SCAN relaxation in a fixed cell, 5 runs (cell with vacuum): from 56 s (30 atoms, 40 k-points, 5 steps) to 2.1 min (40 atoms, 20 k-points, 5 steps) on 16 vCPUs, summing to 6.7 min.", "Our DFT code, r²SCAN single point, 9 runs: from 18 s (10 atoms, 945 k-points) to 82 s (40 atoms, 42 k-points, cell with vacuum) on 16 vCPUs, summing to 7.0 min.", "Together these used 4.9 vCPU-hours.", "These runs were for 5 cuts of its faces together."]}}